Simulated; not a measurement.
{"formula": "HfZrTiAl", "space_group": "I-4m2", "property": "electric field gradients and quadrupole couplings", "method": {"name": "r²SCAN", "program": "dft", "known_error": "In our tests on 74 crystals, none a known magnet or with a U, 83 quadrupole couplings lay typically 10% from the measured ones, but small ones can be far off, and in four salts with nearly degenerate d orbitals Fe's Mössbauer splittings were mostly 1.6 to 3 times too large."}, "notes": ["The gradients are for atoms at rest. Vzz is the tensor's principal value of largest size. A coupling is the size of eQVzz/h, for the isotope's tabulated quadrupole moment Q (Stone, IAEA, INDC(NDS)-0833, 2021).", "Spin–orbit coupling is left out, which can move the gradients at and beside Hf. In our tests it moved some heavy elements' by next to nothing, and Bi's in Bi₂Se₃ by over half.", "The gradients are those of the magnetic state, whose order, uneven filling of the orbitals or slight distortion can give a site a gradient or an asymmetry that the structure's symmetry forbids. Where it makes a site's atoms differ, the largest is given. An NQR line leaves out the hyperfine field of that order, which would split it."], "caution": "Some of these results are doubtful; see the notes after them.", "structure": {"cell": {"a": 4.155, "c": 9.021}, "sites": [["Hf", "2a", 0, 0, 0], ["Zr", "2c", 0, 0.5, 0.25], ["Ti", "2b", 0, 0, 0.5], ["Al", "2d", 0, 0.5, 0.75]], "relaxed_in": "r²SCAN", "starting_structure": "a calculated one from the Alexandria database"}, "values": {"sites": {"Hf": {"Vzz_1e21_V_per_m2": -1.54, "asymmetry": 0.33, "isotope": "177Hf", "quadrupole_coupling_size_MHz": 125, "highest_NQR_line_MHz": 26.6}, "Zr": {"Vzz_1e21_V_per_m2": -3.8, "asymmetry": 0.0, "isotope": "91Zr", "quadrupole_coupling_size_MHz": 16.2, "highest_NQR_line_MHz": 4.85}, "Ti": {"Vzz_1e21_V_per_m2": 0.73, "asymmetry": 0.16, "isotope": "49Ti", "quadrupole_coupling_size_MHz": 4.37, "highest_NQR_line_MHz": 0.933}, "Al": {"Vzz_1e21_V_per_m2": 0.91, "asymmetry": 0.0, "Vzz_axis": "along c", "isotope": "27Al", "quadrupole_coupling_size_MHz": 3.21, "highest_NQR_line_MHz": 0.962}}}, "ground_state": {"method": "r²SCAN", "program": "dft", "energy_above_hull_meV_per_atom": 72, "magnetic_order": "antiferromagnetic", "kind_of_order_is_decided_in_this_method": false}, "notes_on_the_results": {"notes": ["By Löwdin's projections, Al's p orbital along the axis of Vzz holds 0.87 electrons, and the two across it 0.87 each on average. These counts move charge from anions to cations, so they compare only between sites with like neighbours, and to about 0.03 electron. In our tests an imbalance of under 0.2 electron followed the gradient poorly.", "At Hf, Zr and Ti, a coarser mesh of k-points may change the gradient by up to a quarter, or by 0.04 × 10²¹ V/m² where it is small.", "The remaining notes are on the crystal's structure and ground state.", "The magnetic order is undecided, since the lowest states are too close to rank with confidence. DFT often gives a metal weak moments that the real one lacks, so this one's may not be real."]}, "run_times": {"this_property": ["r²SCAN single point with electric field gradients, 2 runs (8 atoms, spin-polarised): 2.6 min (1,344 k-points) and 5.1 min (2,800 k-points) on 16 vCPUs (AMD EPYC).", "r²SCAN single point (8 atoms, 1,600 k-points, spin-polarised): 3.0 min on 16 vCPUs (AMD EPYC).", "Together these used 2.9 vCPU-hours."]}}